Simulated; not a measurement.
{"formula": "Ba3Bi2TeO9", "space_group": "P-3c1", "property": "surface energy and band edges", "of": {"face": "(0 0 0 1)", "terminations": ["half a plane of Bi, with BaO3 at 1.22 Å beneath it as cut", "half a plane of Bi, with Ba at 1.28 Å beneath it as cut"]}, "method": {"name": "r²SCAN on a slab", "program": "dft"}, "notes": ["The cut leaves half of one plane on each side, and a face that ends in a whole plane can have very different values.", "The cut breaks 18.0 Ba–O (3.04 to 3.10 Å) and 9.0 Bi–O (2.20 to 2.50 Å) bonds per nm², for the two new faces together.", "The slab's two sides differ, so its energy and stress are their means, and any pair of numbers is in the order of the terminations.", "The slab is bare and stoichiometric. A learned potential (PET-OMat) chose its cut and starting positions, from which r²SCAN relaxed it, with its middle held.", "The values leave out spin–orbit coupling.", "The remaining notes are on the crystal's structure and ground state.", "With spin–orbit coupling a gap in r²SCAN is usually too narrow, so it needn't be nearer the real one than the gap without."], "caution": "Some of these results are doubtful; see the notes after them.", "structure": {"cell": {"a": 6.212, "c": 14.819}, "sites": [["Ba", "2a", 0, 0, 0.25], ["Ba", "4d", "1/3", "2/3", 0.081], ["Bi", "4d", "1/3", "2/3", 0.3324], ["Te", "2b", 0, 0, 0], ["O", "6f", 0.4459, 0, 0.25], ["O", "12g", 0.0759, 0.2857, 0.9248]], "relaxed_in": "r²SCAN", "starting_structure": "a measured one from the Crystallography Open Database", "slab": {"atoms": 60, "thickness_A": 14.8, "surface_cell": {"a": 6.21, "b": 10.76, "gamma": 90.0}}}, "values": {"mean_surface_energy_J_per_m2": null, "ionisation_energy_eV": null, "electron_affinity_eV": null}, "ground_state": {"method": "r²SCAN", "program": "dft", "energy_above_hull_meV_per_atom": 0, "magnetic_order": "none"}, "notes_on_the_results": {"notes": ["More than 3.5 Å below the face, neighbouring atoms move 0.5 Å against each other as the slab relaxes, so it may no longer be a piece of this crystal. So its figures are unreliable, and none is given as a value.", "The remaining notes are on the crystal's structure and ground state.", "Without spin–orbit coupling, a wide gap in r²SCAN of an oxide of Bi is typically within about 10% of the measured edge of absorption."], "on_the_method": {"known_error": "None applies, since it gives no value."}}, "run_times": {"this_property": ["The learned potential PET-OMat, first guess at the structure, which DFT may not use (30 atoms): 9 s on 4 vCPUs (Intel Xeon).", "The learned potential PET-OMat, screening and relaxations of candidate slabs, 3 runs (at most 128 atoms): from 2.0 min (1 face) to 9.6 min (13 faces) on 16 vCPUs, summing to 15 min.", "r²SCAN single point, 22 runs: from 21 s (60 atoms, 4 k-points, cell with vacuum) to 19 min (120 atoms, 36 k-points, cell with vacuum) on 16 vCPUs, summing to 81 min.", "r²SCAN single point, 4 runs: from 21 s (30 atoms, 32 k-points) to 52 s (60 atoms, 2 k-points, cell with vacuum) on 4 vCPUs (Intel Xeon), summing to 2.7 min.", "r²SCAN relaxation in a fixed cell, 11 runs (cell with vacuum): from 37 s (90 atoms, 6 k-points, 8 steps) to 20 min (120 atoms, 18 k-points, 10 steps) on 16 vCPUs, summing to 47 min.", "HSE06 single point with band energies (30 atoms, 36 k-points, bands at 3 k-points): 60 s on 16 vCPUs (AMD EPYC).", "r²SCAN single point with band energies (30 atoms, 36 k-points, bands at 1 k-point): 21 s on 4 vCPUs (Intel Xeon).", "r²SCAN single point with band energies, 2 runs (8 k-points, cell with vacuum): 2.1 min (90 atoms, bands at 14 k-points) and 4.9 min (120 atoms, bands at 17 k-points) on 16 vCPUs (Intel Xeon).", "HSE06 single point, 3 runs (cell with vacuum): from 46 s (60 atoms, 2 k-points) to 16 min (90 atoms, 8 k-points) on 16 vCPUs, summing to 19 min.", "Together these used 46 vCPU-hours.", "These runs were for 6 cuts of its faces together."]}}